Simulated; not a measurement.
{"formula": "La5Sn", "space_group": "Cmmm", "property": "relaxed structure and formation energy", "method": {"name": "r²SCAN", "program": "dft", "known_error": "On alloys and other crystals with few anions or none in our tests, it missed measured formation enthalpies by 0.05 eV per atom and volumes by 1.5% on average. Its competing phases and elements may have used any of our builds. Put on one zero, their energies agreed within 0.13 meV per atom in nine of ten, but about one magnetic run in fifty ended in another state."}, "notes": ["A learned potential took the relaxation's first steps, and DFT finished it. No distortion of lower symmetry was looked for, except any that an order of spins or orbitals brings, so the crystal may be unstable against one.", "The values with spin–orbit coupling rest on a further run, with no atom moved and the spins started along c. All the others leave it out.", "The hull is built from a list of measured and predicted phases of these elements, in the same method. Most of those were relaxed by a learned potential and then loosely by DFT, which in a few left the potential's cell as it was.", "The states at the Fermi level are averaged over about 0.1 eV.", "A label such as La1 counts that element's sites, in the structure's order.", "The formation energy is relative to double hcp La and grey Sn.", "Our list of phases has no other structure of this formula, so none was compared.", "r²SCAN puts grey tin, the reference for Sn, about 0.1 eV per atom too far below white tin, the metal (against the real difference in Mehl et al., arXiv:2010.07168). So a metal's formation energy can be about 0.1 eV too high for each Sn atom, as our fit to measured intermetallics also finds, with a wide scatter. That changes its energy above the hull only where elemental Sn is a competing phase."], "caution": "Some of these results are doubtful; see the notes after them.", "values": {"formation_energy_eV_per_atom": -0.327, "energy_above_hull_meV_per_atom": 44, "cohesive_energy_eV_per_atom": 4.15, "band_gap_eV": 0.0, "states_at_fermi_level_per_eV_per_atom": 1.22, "unenhanced_sommerfeld_coefficient_mJ_per_K2_per_mol_of_atoms": 2.87, "density_g_per_cm3": 6.6, "volume_Å3_per_atom": 34.12, "magnetic_order": "ferromagnetic", "kind_of_order_is_decided_in_this_method": false, "net_moment_μB_per_formula_unit": 0.36, "formation_energy_with_spin_orbit_eV_per_atom": -0.326, "band_gap_with_spin_orbit_eV": 0.0, "dimensions_of_bonding": 3, "is_polar": false, "nearest_neighbours_Å": {"La–La": 3.55, "La–Sn": 3.55}, "neighbours": {"La1": "4 Sn at 3.55 Å and 8 La (4 at 3.56 and 4 at 3.62 Å)", "La2": "10 La at 3.55 to 3.99 Å and 2 Sn at 3.55 Å [cuboctahedron]", "La3": "10 La at 3.55 to 3.92 Å and 2 Sn at 3.62 Å [cuboctahedron]", "Sn": "12 La (8 at 3.55 and 4 at 3.62 Å) [cuboctahedron]"}, "energy_above_that_mixture_meV_per_atom": 44}, "structure": {"cell": {"a": 5.014, "b": 16.289, "c": 5.013}, "sites": [["La", "2a", 0, 0, 0], ["La", "4i", 0, 0.3452, 0], ["La", "4j", 0, 0.1606, 0.5], ["Sn", "2c", 0.5, 0, 0.5]], "relaxed_in": "r²SCAN", "before_relaxation": {"source": "a calculated one from the Alexandria database", "space_group": "Cmmm", "cell": {"a": 5.012, "b": 16.088, "c": 5.02}, "sites": [["La", "2a", 0, 0, 0], ["La", "4i", 0, 0.344, 0], ["La", "4j", 0, 0.1613, 0.5], ["Sn", "2c", 0.5, 0, 0.5]]}}, "notes_on_the_results": {"notes": ["The magnetic order is undecided, since the lowest states are too close to rank with confidence. DFT often gives a metal weak moments that the real one lacks, so this one's may not be real.", "Its states at the Fermi level have no value with spin–orbit coupling, since the ground state and the further runs with it and without it don't all have the same net moment, which may or may not be the coupling's doing."]}, "run_times": {"relaxation_and_ground_state": ["The learned potential PET-MAD, first guess at the structure, which DFT may not use (6 atoms): 16 s on 4 vCPUs (AMD EPYC).", "r²SCAN single point, 7 runs (6 atoms): from 11 s (200 k-points, light settings) to 88 s (400 k-points, spin-polarised) on 4 vCPUs (AMD EPYC), summing to 4.0 min.", "r²SCAN single point, 7 runs (spin-polarised, light settings): from 9 s (12 atoms, 96 k-points) to 44 s (24 atoms, 60 k-points) on 16 vCPUs (AMD EPYC), summing to 2.0 min.", "r²SCAN relaxation (6 atoms, 216 k-points, spin-polarised, 6 steps): 43 s on 16 vCPUs (AMD EPYC).", "r²SCAN single point with band energies (6 atoms, 400 k-points, bands at 202 k-points, spin-polarised): 38 s on 16 vCPUs (AMD EPYC).", "r²SCAN single point with density of states (6 atoms, 100 k-points, 800-point k-mesh for the density of states, spin-polarised): 38 s on 16 vCPUs (AMD EPYC).", "r²SCAN+SOC single point with density of states (6 atoms, 100 k-points, 800-point k-mesh for the density of states): 74 s on 16 vCPUs (AMD EPYC).", "Together these used 1.7 vCPU-hours."]}}